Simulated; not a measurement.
{"formula": "Ca3MgNi2", "space_group": "C2/m", "property": "Bader charges", "method": {"name": "r²SCAN+rVV10, with Bader's analysis of the density", "program": "our DFT code", "known_error": "In our tests on over 100 crystals, our DFT code's and VASP's mean charges of an element differed by 0.01 e in the median, and by about 0.3 e at most, in perchlorates, where our DFT code's match a calculation with all the electrons."}, "notes": ["Sites are numbered by element in the order of the structure's list, and are given only where an element's atoms differ by 0.05 e or more.", "A Bader charge is not an oxidation state: in a salt it's usually smaller, and in an alloy it also counts how the atoms share the space.", "Our own script averages the atoms' charges, and gives any maximum of the density on a bond between two like atoms of a non-metal or metalloid to those atoms.", "Electrons between the atoms, as in an electride, count as an atom's unless the density has a maximum there."], "structure": {"cell": {"a": 17.263, "b": 3.927, "c": 10.709, "beta": 118.31}, "sites": [["Ca", "4i", 0.0895, 0, 0.3957], ["Ca", "4i", 0.1066, 0, 0.995], ["Ca", "4i", 0.3525, 0, 0.2651], ["Mg", "4i", 0.2933, 0, 0.7228], ["Ni", "4i", 0.2585, 0, 0.9495], ["Ni", "4i", 0.2687, 0, 0.4634]], "relaxed_in": "r²SCAN+rVV10", "starting_structure": "a calculated one from the Alexandria database"}, "values": {"mean_charges_e": {"Ca": 1.02, "Mg": 0.92, "Ni": -1.99}, "charges_of_unlike_sites_e": {"Ca1": 0.95, "Ca2": 0.99, "Ca3": 1.11, "Ni1": -2.05, "Ni2": -1.92}, "mean_basin_volumes_Å3": {"Ca": 23.7, "Mg": 17.4, "Ni": 35.7}}, "ground_state": {"method": "r²SCAN+rVV10", "program": "our DFT code", "energy_above_hull_meV_per_atom": 42, "magnetic_order": "none"}, "run_times": {"this_property": ["Our DFT code, r²SCAN+rVV10 single point with Bader charges (12 atoms, 300 k-points): 30 s on 16 vCPUs (AMD EPYC)."]}}